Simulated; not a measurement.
{"formula": "Bi2(SeO3)3", "space_group": "P2_1/c", "property": "point defect", "of": {"defect": "Bi vacancy", "site": ["Bi", "4e", 0.3313, 0.1332, 0.6887]}, "method": {"name": "r²SCAN supercell at one k-point, searched from several starting structures in PBEsol, corrected for its size, and set against HSE06's band edges", "program": "VASP 6.6.1, with our DFT code for the band edges and the permittivity, and pydefect 0.10.1 for the correction", "known_error": "This sort of defect wasn't checked systematically, but donors' levels deeper than 0.1 eV were 0.4 eV from measured ones on average, and anion vacancies' 0.6 eV; formation energies were 0.5 eV off for Schottky and Frenkel pairs, nearly all in halides, and a like calculation of neutral oxygen vacancies was 0.8 eV off."}, "notes": ["Only the nearest neighbours are listed, so longer bonds may be left out. In such a compound of Bi, HSE06's gap may be too wide as well as too narrow, and the levels' depths err with it. The edges' error also passes into the formation energies of charged states, and of those with a shallow or localised carrier.", "The remaining notes are on the crystal's structure and ground state.", "With spin–orbit coupling a gap in r²SCAN is usually too narrow, so it needn't be nearer the real one than the gap without."], "caution": "Some of these results are doubtful; see the notes after them.", "values": {"host_band_gap_eV": 4.78, "stable_charges": null, "transition_levels": [{"charges": "-2/-3", "above_valence_band_eV": null, "below_conduction_band_eV": null}], "formation_energy_with_fermi_level_at_valence_band_top_eV": {"+2": 2.86, "-2": null, "-3": 8.29}, "formation_energy_with_fermi_level_in_mid_gap_eV": 1.12, "growth_for_these_energies": {"favours_the_defect": "most", "chemical_potentials_from_elements_at_0_K_eV": {"Bi": -2.42}, "in_equilibrium_with": ["O₂ gas at 1000 K and 1 bar", "elemental Se"]}, "opposite_growth": {"chemical_potentials_from_elements_at_0_K_eV": {"Bi": -1.6}, "in_equilibrium_with": ["elemental Se", "solid Bi₂O₂(SeO₃) from the Materials Project"], "adds_to_formation_energy_eV": 0.81}}, "structure": {"cell": {"a": 13.543, "b": 4.735, "c": 15.402, "beta": 117.67}, "sites": [["Bi", "4e", 0.1534, 0.1377, 0.3439], ["Bi", "4e", 0.3313, 0.1332, 0.6887], ["Se", "4e", 0.0682, 0.7165, 0.1234], ["Se", "4e", 0.3293, 0.6224, 0.5185], ["Se", "4e", 0.4286, 0.5934, 0.8673], ["O", "4e", 0.0452, 0.6505, 0.7181], ["O", "4e", 0.057, 0.0506, 0.4326], ["O", "4e", 0.1567, 0.0551, 0.6827], ["O", "4e", 0.2131, 0.7039, 0.4109], ["O", "4e", 0.288, 0.6789, 0.6061], ["O", "4e", 0.2976, 0.0359, 0.293], ["O", "4e", 0.3179, 0.2377, 0.0102], ["O", "4e", 0.4127, 0.5573, 0.3395], ["O", "4e", 0.4892, 0.0337, 0.3003]], "relaxed_in": "r²SCAN", "starting_structure": "a measured one from the Crystallography Open Database"}, "ground_state": {"method": "r²SCAN", "program": "our DFT code", "energy_above_hull_meV_per_atom": 0, "magnetic_order": "none"}, "notes_on_the_results": {"notes": ["Charges from +3 to −3 were calculated, in a supercell of 112 atoms whose images lie 9.5 Å apart. There, at one mean-value k-point, away from Γ, VASP relaxed 61 defect structures with PBEsol, and then, with r²SCAN, the best at each charge that the defect held. A relaxation stops, often at its first step in the second functional, once it is predicted to gain under 4 meV more in the first or 8 meV in the second, and that gain is counted. One that runs out of steps may have up to 50 meV left. The size correction (after Kumagai and Oba) uses a static permittivity of 15 to 26 by axis. Of two sites it is on the one that is lowest at a charge of −3, by 0.56 eV in PBEsol. Its other charges were started only there, and on another site its levels may differ.", "Aligned by the mean electrostatic potential, HSE06's valence-band top lies 0.52 eV below r²SCAN's, and its conduction-band bottom 0.30 eV above r²SCAN's, whose gap is 3.96 eV with the supercell's settings. These values leave out spin–orbit coupling, which narrows the ground state's gap by 0.72 eV. Unless it is said below, a deep level stays put while those edges move, so its depth changes by that edge's shift.", "The level (−2/−3) isn't settled: at a charge of −2, the search for a trapped hole found only one that has at most a quarter of its orbital on any one atom, and whose depth this method can't give. Such a carrier can still be a small polaron that one atom shares with its neighbours. By r²SCAN or r²SCAN+rVV10, with the self-interaction taken out, most that we examined had over two thirds of their orbital on seven atoms. Whatever that state's energy, the charges −1 and −3 cross 1.60 eV above the valence-band top and 3.18 eV below the conduction-band bottom. It isn't clear whether one of its orbitals shifts with a band edge from r²SCAN to HSE06, which leaves its level (+3/+2) unsettled.", "At a charge of −3, its 7 nearest O (at first 2.25 to 2.74 Å away) move by up to 0.6 Å outwards. At a charge of −1, one O atom nearby moves 2.0 Å, and then has 2 Se at 1.72 to 2.03 Å, while one other O atom moves 1.2 Å towards the site. At a charge of 0, with one unpaired electron and 61% of the atoms' spin on five O and one Bi, one O atom nearby moves 2.1 Å, and then has 2 Se at 1.74 to 1.97 Å, while one other O atom moves 1.3 Å towards the site. At a charge of +1, one O atom nearby moves 2.1 Å, and then has 2 Se at 1.76 to 1.92 Å, while one other O atom moves 1.3 Å towards the site. At a charge of +2, with one unpaired electron and 86% of the atoms' spin on two O, one O atom nearby moves 2.1 Å, and then has 2 Se at 1.84 Å, while one other O atom moves 2.1 Å towards the site, and 3 atoms have between them formed 2 O–O bonds of 1.28 to 1.46 Å.", "The following capture's numbers are only for information, and aren't settled, since the energy of one of its two charges isn't. At a charge of 0 the defect can capture an electron from the conduction-band bottom, which frees 3.84 eV. The atoms then move, by 3.7 amu^½ Å in mass-weighted distance, and give 0.67 eV to phonons, so the emission peaks at 3.17 eV. Of that relaxation, 0.28 eV is the correction for the cell's size, mostly for the ions' polarisation beyond it. The motion and its forces are only those within the cell. By the forces that set off that motion, the phonons' mean energy is 59 meV, and so the Huang–Rhys factor is 11. That makes the band 0.47 eV wide at half its height in the cold, and 0.52 eV at 300 K. The two states' parabolas cross 3.7 eV up, which is the classical barrier to capture without light. Any error in HSE06's gap passes into these energies.", "At a charge of +1 and −1 at least one starting structure didn't settle, or rearranged the whole cell, and is left out. At a charge of −1 or above, the vacancy's holes can bond the anions around it in many ways. So further starting structures brought those anions together, or moved one towards the empty site. The most promising new structures, if any, were also relaxed in r²SCAN, and count where it finds them clearly lower. A still lower one isn't ruled out.", "These further numbers aren't settled. A state at a charge of −2 isn't counted, since a carrier might trap itself more deeply. If it is counted, then by r²SCAN's own states, at +3, +2, +1, 0, −1, −2 and −3, the metastable (−2/−3) lies 1.21 eV above the valence-band top. At a charge of −2 the search for a trapped hole found one that is bound by 1.54 eV, but only 25% of it lies on its leading atom. The distortion that traps the hole costs 1.14 eV, so that its light would peak at 2.09 eV.", "The energy at a charge of +3 turns on whether one of its orbitals shifts with a band edge from r²SCAN to HSE06, so neither that nor its levels are settled. Whether a charge more positive than −2 is stable isn't known, since that turns on an energy that this method can't give.", "These numbers aren't settled, and are only for information. The charges that came out stable are +3, +2, +1, 0, −1 and −3. With the Fermi level at the valence-band top, the formation energy came out at 2.64 eV at a charge of +3, 3.36 eV at +1, 4.15 eV at 0, 5.09 eV at −1 and 8.04 eV or less at −2. A bound isn't a run's energy, but that of the next charge with a weakly bound carrier added. Counted from the valence-band top, the runs put the level (+3/+2) at 0.21 eV, the level (+2/+1) at 0.50 eV, the level (+1/0) at 0.79 eV, the level (0/−1) at 0.94 eV and the level (−1/−3) at 1.60 eV.", "O₂ is taken as no richer than at 1000 K and 1 bar, and all else is at 0 K. With the Fermi level less than 2.01 eV below the conduction-band bottom its energy is below zero, so it would form until it had pushed the Fermi level back.", "The remaining notes are on the crystal's structure and ground state.", "The ground state's band edges weren't searched for again with spin–orbit coupling, so its gap with that may be too wide.", "Without spin–orbit coupling, a wide gap in r²SCAN of an oxide of Bi is typically within about 10% of the measured edge of absorption."]}, "run_times": {"this_property": ["Our DFT code, HSE06 single point with band energies (56 atoms, 8 k-points, bands at 5 k-points): 7.0 min on 32 vCPUs (AMD EPYC).", "Our DFT code, r²SCAN single point with band energies (56 atoms, 30 k-points, bands at 4 k-points): 17 s on 16 vCPUs (AMD EPYC).", "Our DFT code, r²SCAN DFPT Γ-point phonons, permittivity and Born charges with their ground state (56 atoms, 15 k-points, further k-points of its own for the field's response): 7.0 min on 16 vCPUs (AMD EPYC).", "pydefect, finite-size charge corrections, 75 runs: 2 to 5 s each on 4 vCPUs, summing to 3.5 min.", "Its runs, timed or not, include those on the perfect crystal, and any on an element, but not those behind its hull of competing phases."]}}